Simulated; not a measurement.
{"compound": "Fe(C12H20P)2", "formula": "C24H40FeP2", "g_per_mol": 446.4, "ligands_with_charges_guessed_from_their_bond_lengths": {"C12H20P": "CCc1[p-]c(CC)c(CC)c1CC, bound by 4 C and 1 P"}, "crystal": "The start is a measured structure (at 150 K, Huang et al., 2018, doi:10.1039/C7CE01781B; COD 7229607). As it's used here, it's in C2/c and is made of molecules, with 4 C24H40FeP2 in a primitive cell.", "method": "Plane-wave PAW DFT in VASP 6.6.1, at 520 eV, without spin–orbit coupling. rev-vdW-DF2 relaxed the crystal, with its cell and in its starting symmetry unless a mode at Γ proved clearly unstable, and the free molecule. r²SCAN-D4, r²SCAN+rVV10 and, in all but the dearest crystals, PBE0-D4 are single points on those structures. The compound is taken to stay this crystal and to evaporate whole: melting, other crystal forms, the loss of a ligand and decomposition weren't calculated, so a value doesn't show that it can be sublimed. Each molecule is in a cube that keeps it over 9 Å from its images, with a dipole correction. The crystal's k-mesh is 2×2×1 for its energies, in a primitive cell of 8.9×9.4×31.5 Å, and repeats over at least 10.5 Å for its relaxation. PBE0's exact exchange is cut off at 7 Å in both phases. No larger or smaller molecule was tried in the vapour. Its vibrations weren't calculated, so it has no vapour pressure, and the crystal's stability is untested.", "known_errors": ["In a check against measurements, rev-vdW-DF2 met our marks for enthalpies and temperatures, but missed our mark for changes between like compounds. They're mostly halides, carbonyls, cyclopentadienyls and β-diketonates, with no amide or alkoxide. Some vibrations, single points and gases' shapes were redone after its first scores.", "On 69 measured crystals the enthalpy's mean error was 13% in rev-vdW-DF2, 13% in r²SCAN-D4, 19% in r²SCAN+rVV10 and 11% in PBE0-D4, with biases of +8%, +3%, +17% and +3%. Part of that is the measurements', as two of one compound differ by 13% on average, in the 39 that have several. In rev-vdW-DF2 the change between 92 like pairs was off by 14 kJ/mol (81% of its mean size), with the right sign in 40 of the 53 changes of 10 kJ/mol or more.", "On 29, the kelvins at which a measured pressure is reached were off by 8%, 12%, 8% and 12%, in that order of methods, and the pressures by a mean 1.0, 1.6, 1.0 and 1.7 powers of ten. For the 16 metal-organics, hypothetical packings included, log10 of the calculated pressure over the measured one averaged +1.2, +1.9, +0.1 and +2.4, and 9 M(acac)3's entropies of sublimation were 12 to 20% too high, which r²SCAN+rVV10's high enthalpies offset.", "Hypothetical packings were off by 24% in 25 enthalpies and 15% in 6 temperatures, in rev-vdW-DF2. The worst temperature, ZrBr4's, was off by -44%.", "A second DFT program, our DFT code, repeated 44 early crystals' static energies on the same structures. It differed by a mean 1.5% in r²SCAN+rVV10, but was always lower in rev-vdW-DF2: by 4 to 7% for compounds with carbon, and by up to 18% for halides.", "In small crystals, 680 eV (six tested) or finer grids (five) moved the static energies by 0.6% at most. Another 3 Å on the least vacuum and the mesh's least repeat (eleven) moved them by up to 0.3%, or 2% in SbI3. A larger cell for the vibrations moved six crystals' entropies by up to 1.6%, and their lowest optical modes by up to 7%, but in 39 whose first cell had forces of over 0.04 eV/Å it moved the entropy by up to 6%, and in 17 of those a low mode by 10 to 58%. ", "For a random 30 early molecules of over 35 atoms, a longer search of the gas's shapes, from another seed, gained at most 0.6 kJ/mol (0.3% of the static energy). "], "spin": {"net_unpaired_electrons": "0", "about": "No other spin of the crystal's own molecule was calculated."}, "sublimation": [{"change": "Fe(C12H20P)2, crystal → Fe(C12H20P)2, gas", "static_energy_kJ_per_mol": {"rev-vdW-DF2": 153.7, "r²SCAN-D4": 131.1, "r²SCAN+rVV10": 155.3, "PBE0-D4": 124.5, "range": "30.8 kJ/mol, 22% of their mean size"}, "enthalpy_at_298_K_kJ_per_mol_guessed_as_2RT_less": {"rev-vdW-DF2": 148.7, "r²SCAN-D4": 126.2, "r²SCAN+rVV10": 150.3, "PBE0-D4": 119.6, "range": "30.7 kJ/mol, 23% of their mean size"}}], "parts_of_the_first_static_energy_kJ_per_mol": {"parting_the_rigid_molecules_in_rev-vdW-DF2": 157.3, "their_relaxing_in_the_gas_in_rev-vdW-DF2": -3.6, "the_D4_term_of_r²SCAN-D4": 94.0, "the_D4_term_of_PBE0-D4": 148.9}, "in_rev-vdW-DF2": {"mean_bonds_Å": {"measured": {"Fe–P": 2.289, "Fe–C": 2.086}, "relaxed_crystal": {"Fe–P": 2.286, "Fe–C": 2.073}, "gas": {"Fe–P": 2.293, "Fe–C": 2.068}}, "crystal": {"density_g_per_cm3": 1.294, "short_contacts_between_molecules_Å": {"H···H": 2.22, "P···H": 2.93, "C···H": 2.85}, "space_group": "C2/c", "hall_symbol": "-C 2yc", "cell_Å_and_degrees": [16.569, 8.894, 31.735, 90.0, 101.419, 90.0], "fractional_sites": "Fe 0.0000 0.0000 0.5000; Fe 0.0000 0.7243 0.7500; P 0.9186 0.2045 0.4778; P 0.9059 0.8796 0.7711; C 0.0579 0.4498 0.4451; C 0.8134 0.2256 0.5678; C 0.1883 0.3449 0.5606; C 0.0461 0.2056 0.6333; C 0.0708 0.2801 0.4519; C 0.8527 0.0916 0.5489; C 0.1601 0.1865 0.5449; C 0.0354 0.0765 0.6006; C 0.0282 0.2206 0.4863; C 0.9274 0.1345 0.5314; C 0.0685 0.1780 0.5287; C 0.0108 0.1285 0.5546; C 0.8820 0.0794 0.6878; C 0.3534 0.1637 0.8561; C 0.2758 0.0490 0.6563; C 0.3223 0.8504 0.7689; C 0.8732 0.9115 0.6777; C 0.9321 0.6547 0.8375; C 0.8691 0.5663 0.6726; C 0.9060 0.4136 0.7637; C 0.8886 0.8113 0.7169; C 0.9167 0.6899 0.7902; C 0.8885 0.6507 0.7145; C 0.9044 0.5808 0.7563; H 0.9918 0.4770 0.4354; H 0.0894 0.4910 0.4199; H 0.0816 0.5133 0.4748; H 0.8573 0.2781 0.5943; H 0.7939 0.3127 0.5431; H 0.2588 0.6901 0.5801; H 0.1775 0.4267 0.5339; H 0.2546 0.3460 0.5750; H 0.1546 0.3855 0.5849; H 0.0973 0.2801 0.6296; H 0.0594 0.1603 0.6662; H 0.9900 0.2749 0.6294; H 0.0469 0.2219 0.4213; H 0.1374 0.2550 0.4601; H 0.8683 0.0034 0.5737; H 0.8062 0.0418 0.5229; H 0.1927 0.1524 0.5193; H 0.1784 0.1047 0.5711; H 0.0929 0.0106 0.6047; H 0.9882 0.9986 0.6079; H 0.8704 0.1466 0.6581; H 0.9446 0.1052 0.7057; H 0.3377 0.6155 0.7075; H 0.3258 0.2765 0.8510; H 0.3668 0.1417 0.8910; H 0.3069 0.0820 0.8406; H 0.2466 0.9918 0.6802; H 0.2630 0.9827 0.6263; H 0.2458 0.1594 0.6498; H 0.3008 0.9041 0.7960; H 0.3260 0.7283 0.7751; H 0.2746 0.8695 0.7399; H 0.9149 0.8797 0.6559; H 0.3101 0.3896 0.6593; H 0.9772 0.7358 0.8550; H 0.9604 0.5425 0.8439; H 0.8982 0.4541 0.6762; H 0.8956 0.6259 0.6480; H 0.9526 0.3866 0.7926; H 0.9258 0.3554 0.7368"}, "gas": {"Fe(C12H20P)2": {"search": "The learned potential OrbMol-v2 relaxed 104 shaken starts, with any groups turned, and no other isomer tried. DFT relaxed the shape that it has in the crystal's start, and the potential's lowest. The first ended lower, by 0.3 kJ/mol. One ring was then turned halfway to its next atom and it was relaxed again, which lowered it by 1.0 kJ/mol.", "ligand_atoms_at_bonding_distance": "Fe has 8 C and 2 P", "dipole_D": 0.24, "structure_Å": "Fe -0.002 -0.003 0.000; P 1.285 -0.779 1.731; P -1.164 1.008 -1.699; C -0.857 -3.569 2.710; C 1.977 2.161 3.481; C 1.035 3.542 -2.660; C -2.095 -2.020 -3.514; C -3.601 -0.666 2.657; C -1.805 2.714 3.138; C 3.603 0.691 -2.648; C 1.824 -2.698 -3.141; C -0.614 -2.904 1.347; C 1.498 2.077 2.023; C 1.070 2.785 -1.323; C -1.853 -1.765 -2.018; C -2.844 -0.679 1.319; C -1.625 2.178 1.709; C 2.898 0.231 -1.362; C 1.225 -2.385 -1.760; C -0.361 -1.426 1.474; C 0.618 0.878 1.786; C 0.570 1.371 -1.462; C -0.781 -0.735 -1.785; C -1.370 -0.407 1.474; C -0.808 0.913 1.654; C 1.396 0.201 -1.494; C 0.623 -1.007 -1.677; H 0.001 -3.406 3.379; H -1.005 -4.655 2.598; H -1.748 -3.153 3.203; H 1.128 2.190 4.180; H 2.586 1.280 3.737; H 2.590 3.061 3.644; H 0.002 3.619 -3.032; H 1.436 4.561 -2.547; H 1.625 3.022 -3.430; H -1.191 -2.411 -4.003; H -2.374 -1.086 -4.025; H -2.906 -2.750 -3.663; H -3.155 -1.372 3.374; H -4.655 -0.948 2.510; H -3.580 0.332 3.118; H -2.214 1.943 3.808; H -2.492 3.574 3.148; H -0.846 3.045 3.564; H 3.375 1.742 -2.875; H 4.696 0.598 -2.548; H 3.288 0.091 -3.515; H 2.677 -2.041 -3.364; H 2.180 -3.739 -3.185; H 1.080 -2.557 -3.939; H 0.257 -3.382 0.867; H -1.476 -3.096 0.685; H 0.967 3.005 1.750; H 2.384 2.027 1.366; H 0.447 3.333 -0.595; H 2.095 2.792 -0.915; H -1.594 -2.716 -1.521; H -2.794 -1.421 -1.558; H -2.983 -1.658 0.834; H -3.291 0.065 0.637; H -2.610 1.996 1.251; H -1.149 2.957 1.089; H 3.187 0.901 -0.534; H 3.258 -0.769 -1.074; H 2.005 -2.499 -0.988; H 0.452 -3.133 -1.524"}}}, "run_times": ["r²SCAN single point on a molecule, to choose its spin, in VASP (67 atoms): 62 s on 32 vCPUs (AMD EPYC).", "rev-vdW-DF2 relaxation of a crystal and its cell in VASP (268 atoms): 4,977 s on 32 vCPUs (AMD EPYC).", "single points on a crystal, up to r²SCAN+rVV10, in VASP (268 atoms): 1,377 s on 32 vCPUs (AMD EPYC).", "single points on a crystal, up to PBE0, in VASP (268 atoms): 21,198 s on 32 vCPUs (AMD EPYC).", "rev-vdW-DF2 single point on a molecule in its crystal's shape, in VASP, 2 runs (67 atoms): 138 to 231 s each on 32 vCPUs (AMD EPYC, Intel Xeon).", "a search of a molecule's shapes, with the learned potential OrbMol-v2 (67 atoms): 714 s on 8 vCPUs (Intel Xeon).", "rev-vdW-DF2 relaxation of a molecule in VASP, 3 runs (67 atoms): 677 to 1,301 s each on 32 vCPUs (AMD EPYC).", "single points on a molecule, up to r²SCAN+rVV10, in VASP (67 atoms): 526 s on 32 vCPUs (AMD EPYC).", "single points on a molecule, up to PBE0, in VASP (67 atoms): 390 s on 32 vCPUs (AMD EPYC)."]}